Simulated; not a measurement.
{"formula": "Ba2CoGe2O7", "space_group": "P-42_1m", "property": "surface energy and band edges", "of": {"face": "(1 1 0)", "terminations": ["Ba, with 2 O at 0.56 Å beneath it as cut", "GeO, with 2 O at 0.69 Å beneath it as cut"]}, "method": {"name": "r²SCAN+U (U = 2.3 eV on Co) on a slab, with HSE06 for the band edges that are marked so", "program": "dft", "known_error": "Magnets with a gap are untested, and on ten faces of other crystals ionisation energies were on average 0.8 eV too low in r²SCAN and 0.4 eV off in HSE06, and up to 1.7 and 1.1 too low. No slab in those tests had a U."}, "notes": ["The slab was started in the crystal's magnetic order, and no other was tried at the face.", "The band edges are the crystal's own, and leave out the face's states in the gap, which either side may hold.", "The moments are sizes, for each element's outermost atoms, however deep those lie. Each is within a sphere whose radius is about 0.4 of its atom's shortest bond, so a change in that bond at the face changes the value by that alone.", "The cut isn't flat, but goes round some atoms.", "The cut breaks 10.6 Ba–O (2.68 to 3.00 Å), 3.0 Co–O (1.98 Å) and 1.5 Ge–O (1.80 Å) bonds per nm², for the two new faces together.", "The slab's two sides differ, so its energy and stress are their means, and any pair of numbers is in the order of the terminations.", "The slab is bare and stoichiometric. A learned potential (PET-OMat) chose its cut and starting positions, from which r²SCAN+U relaxed it, with its middle held. A reconstruction may have been missed.", "The remaining notes are on the crystal's structure and ground state.", "In our tests on oxides, the gap in r²SCAN with a U missed measured ones by 0.5 eV on average, and was about as often too wide as too narrow.", "r²SCAN+U can choose the wrong magnetic order, or give one to a crystal that really has none."], "caution": "Some of these results are doubtful; see the notes after them.", "values": {"mean_surface_energy_J_per_m2": 0.98, "ionisation_energy_eV": [3.9, 5.64], "electron_affinity_eV": [1.05, 2.79], "ionisation_energy_hse06_eV": [4.41, 6.15], "electron_affinity_hse06_eV": [0.7, 2.44], "empty_surface_states_below_conduction_bottom_eV": 0.55, "mean_tensile_surface_stress_averaged_over_directions_N_per_m": -0.1, "outer_atoms_move_out_from_slab_middle_A": [{"Ba": -0.26}, {"Ge": -0.19, "O": 0.01}], "moment_within_spheres_of_topmost_atoms_μB": [{"Co": 2.51}, {"Co": 2.39}], "their_moment_within_spheres_in_the_crystal_μB": [{"Co": 2.52}, {"Co": 2.52}]}, "structure": {"cell": {"a": 8.398, "c": 5.564}, "sites": [["Ba", "4e", 0.1653, 0.6653, 0.4923], ["Co", "2a", 0, 0, 0], ["Ge", "4e", 0.3592, 0.8592, 0.0397], ["O", "2c", 0, 0.5, 0.8411], ["O", "4e", 0.3616, 0.8616, 0.7297], ["O", "8f", 0.0795, 0.1843, 0.8123]], "relaxed_in": "r²SCAN+U (U = 2.3 eV on Co)", "starting_structure": "a measured one from the Crystallography Open Database", "slab": {"atoms": 72, "thickness_A": 17.8, "surface_cell": {"a": 5.56, "b": 11.88, "gamma": 90.0}}}, "ground_state": {"method": "r²SCAN+U", "program": "dft", "energy_above_hull_meV_per_atom": 0, "magnetic_order": "antiferromagnetic"}, "notes_on_the_results": {"notes": ["In HSE06 the crystal and the slab may have their open shells in different states, so its band edges are less sure.", "In the slab's middle, the orbitals that have a U started from the crystal's own filling. Near its faces they went on from a thinner slab's, which had started from that too. The free atoms were slightly shaken. Some or all of the outer Co ions ended in another filling than the crystal's. The outer ions' other fillings weren't searched, and one may lie lower."]}, "run_times": {"this_property": ["The learned potential PET-OMat, first guess at the structure, which DFT may not use (24 atoms): 10 s on 4 vCPUs (AMD EPYC).", "The learned potential PET-OMat, screening and relaxations of candidate slabs, 4 runs: from 2.4 min (at most 96 atoms, 1 face) to 10 min (at most 96 atoms, 11 faces) on 16 vCPUs (Intel Xeon), summing to 22 min.", "r²SCAN+U relaxation in a fixed cell, 12 runs (spin-polarised): from 54 s (24 atoms, 36 k-points, 5 steps) to 15 min (72 atoms, 4 k-points, cell with vacuum, 12 steps) on 16 vCPUs (AMD EPYC), summing to 59 min.", "r²SCAN+U single point, 3 runs (24 atoms, spin-polarised): from 38 s (36 k-points) to 82 s (40 k-points) on 4 vCPUs (AMD EPYC), summing to 3.3 min.", "r²SCAN+U single point, 14 runs (spin-polarised): from 32 s (48 atoms, 18 k-points) to 4.2 min (144 atoms, 6 k-points, cell with vacuum) on 16 vCPUs (AMD EPYC), summing to 25 min.", "r²SCAN+U single point with band energies, 4 runs (spin-polarised, cell with vacuum): from 5.4 min (72 atoms, 12 k-points, bands at 29 k-points) to 12 min (144 atoms, 6 k-points, bands at 17 k-points) on 16 vCPUs (AMD EPYC), summing to 33 min.", "r²SCAN+U single point with band energies (24 atoms, 16 k-points, bands at 1 k-point, spin-polarised): 26 s on 4 vCPUs (AMD EPYC).", "HSE06 single point with band energies (24 atoms, 16 k-points, bands at 1 k-point, spin-polarised): 75 s on 16 vCPUs (AMD EPYC).", "HSE06 single point, unfinished (72 atoms, 4 k-points, spin-polarised, cell with vacuum): 5.0 h on 32 vCPUs (AMD EPYC).", "HSE06 single point, 2 runs (48 atoms, 6 k-points, spin-polarised, cell with vacuum): 66 min to 3.9 h each on 16 vCPUs (AMD EPYC).", "HSE06 single point, out of memory (96 atoms, 4 k-points, spin-polarised, cell with vacuum): 71 s on 16 vCPUs (AMD EPYC).", "Together these used 277 vCPU-hours.", "These runs were for 4 cuts of its faces together."]}}